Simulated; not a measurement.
{"formula": "Tl2SiSeS2", "space_group": "P-1", "property": "electric field gradients and quadrupole couplings", "method": {"name": "r²SCAN+rVV10", "program": "dft", "known_error": "In our tests on 74 crystals, 83 quadrupole couplings of various elements lay typically 10% from the measured ones, and within 25% four times in five, though small ones can be far off."}, "notes": ["The gradients are for atoms at rest. Vzz is the tensor's principal value of largest size. A coupling is the size of eQVzz/h, for the isotope's tabulated quadrupole moment Q (Stone, IAEA, INDC(NDS)-0833, 2021). A site's number counts its element's sites in the structure's order.", "Spin–orbit coupling is left out, which can move the gradients at and beside Tl. In our tests it moved some heavy elements' by next to nothing, and Bi's in Bi₂Se₃ by over half.", "We haven't compared a gradient at Tl1 and Tl2 with measurement, so the known error doesn't cover it.", "The remaining notes are on the crystal's structure and ground state.", "The gap in r²SCAN+rVV10 is typically 20 to 30% too narrow, by our tests.", "With spin–orbit coupling a gap in r²SCAN+rVV10 is usually too narrow, so it needn't be nearer the real one than the gap without."], "caution": "Some of these results are doubtful; see the notes after them.", "structure": {"cell": {"a": 6.752, "b": 6.597, "c": 8.323, "alpha": 90.84, "beta": 68.14, "gamma": 70.5}, "sites": [["Tl", "2i", 0.1197, 0.0547, 0.1588], ["Tl", "2i", 0.2509, 0.2958, 0.6129], ["Si", "2i", 0.4307, 0.4511, 0.178], ["Se", "2i", 0.2445, 0.7075, 0.4157], ["S", "2i", 0.2543, 0.5153, 0.0004], ["S", "2i", 0.5039, 0.8682, 0.7722]], "relaxed_in": "r²SCAN+rVV10", "starting_structure": "a calculated one from the Open Quantum Materials Database"}, "values": {"sites": {"Tl1": {"Vzz_1e21_V_per_m2": -9.92, "asymmetry": 0.84}, "Tl2": {"Vzz_1e21_V_per_m2": -7.39, "asymmetry": 0.73}, "Si": {"Vzz_1e21_V_per_m2": -2.52, "asymmetry": 0.83}, "Se": {"Vzz_1e21_V_per_m2": 22.7, "asymmetry": 0.13}, "S1": {"Vzz_1e21_V_per_m2": -10.7, "asymmetry": 0.63, "Vzz_axis": "at 89° to its shortest bond (to Si)", "isotope": "33S", "quadrupole_coupling_size_MHz": 18.0, "highest_NQR_line_MHz": 9.58}, "S2": {"Vzz_1e21_V_per_m2": 8.59, "asymmetry": 0.15, "Vzz_axis": "towards a neighbouring Si", "isotope": "33S", "quadrupole_coupling_size_MHz": 14.4, "highest_NQR_line_MHz": 7.23}}}, "ground_state": {"method": "r²SCAN+rVV10", "program": "dft", "energy_above_hull_meV_per_atom": 0, "magnetic_order": "none"}, "notes_on_the_results": {"notes": ["By Löwdin's projections, S1's p orbital along the axis of Vzz holds 1.73 electrons, and the two across it 1.41 each on average; S2's p orbital along the axis of Vzz holds 1.35 electrons, and the two across it 1.63 each on average. These counts move charge from anions to cations, so they compare only between sites with like neighbours, and to about 0.03 electron. In our tests such counts followed large changes of a gradient, but not always those of about 10%.", "Where the asymmetry is near 1, Vzz's sign and axis say little."]}, "run_times": {"this_property": ["r²SCAN+rVV10 single point with electric field gradients (12 atoms, 120 k-points): 7 s on 16 vCPUs (AMD EPYC).", "r²SCAN+rVV10 single point (12 atoms, 120 k-points): 15 s on 16 vCPUs (Intel Xeon).", "Together these used 5.9 vCPU-minutes."]}}